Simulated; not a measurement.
{"formula": "BiCuS", "space_group": "P1", "property": "phonon spectrum", "method": {"name": "harmonic phonons by finite displacements in r²SCAN", "program": "The DFT code for the forces and phonopy 4.13 for the interpolation, with our own scripts for the force constants and sums", "known_error": "In our tests on crystals that r²SCAN makes metals without moments, the entropy at 298 K was typically 2% from the measured one and at worst 13% too low (13 crystals), the highest optical frequency at Γ, without any longitudinal shift, typically 4% and at worst 14% (14), and the zone's boundary wasn't tested."}, "notes": ["The force constants are from frozen waves at 8 distinct wavevectors, on a superlattice that is at least 8 Å across. The softest waves were calculated again with more k-points.", "The electrons are smeared by 0.15 eV, which weakens any anomaly that comes from the Fermi surface.", "The sums over the modes are given whether or not the crystal survives to each temperature, and leave out anharmonicity, thermal expansion and the electrons' part.", "The k-points can move a metal's low modes far: in our tests a denser mesh raised one by half in one metal, and made a large imaginary one real in another.", "An instability that the Fermi surface causes between the calculated wavevectors could be missed, as could a weak one to a uniform strain.", "The Debye temperature is that of a Debye spectrum with the same mean frequency, and can lie far from the usual one, which rests on the sound waves.", "A negative frequency is an imaginary one.", "Wavevectors q are in the reciprocal axes of the conventional cell.", "The vibrations are calculated without spin–orbit coupling, which can shift them with such heavy atoms.", "The remaining notes are on the crystal's structure and ground state.", "r²SCAN puts Cu's and Ag's filled d levels too high, so such a compound's gap is typically 0.6 to 1.1 eV too narrow, and can close."], "caution": "Some of these results are doubtful; see the notes after them.", "values": {"has_imaginary_modes": null, "highest_frequency_cm-1": 325, "optical_frequencies_at_gamma_cm-1": [29, 43, 56, 62, 69, 76, 108, 124, 139, 161, 217, 254, 279, 308, 315], "frequencies_at_zone_boundary_cm-1": {"q = (0, 0, 1/2)": [7, 19, 26, 47, 49, 55, 67, 72, 107, 108, 121, 125, 162, 213, 283, 290, 297, 304], "q = (0, 1/2, 0)": [14, 21, 35, 39, 52, 60, 72, 82, 85, 109, 126, 146, 214, 234, 260, 280, 310, 316], "q = (0, 1/2, 1/2)": [18, 24, 47, 52, 58, 71, 74, 82, 109, 111, 123, 129, 209, 235, 284, 290, 298, 305], "q = (1/2, 0, 0)": [23, 28, 44, 48, 69, 73, 80, 85, 110, 115, 120, 160, 178, 214, 290, 293, 314, 318], "q = (1/2, 0, 1/2)": [27, 30, 40, 44, 66, 70, 75, 81, 112, 115, 119, 163, 178, 217, 285, 296, 312, 317], "q = (1/2, 1/2, 1/2)": [30, 37, 56, 60, 64, 69, 76, 83, 116, 117, 153, 164, 210, 230, 289, 294, 313, 315], "q = (1/2, 1/2, 0)": [32, 37, 58, 64, 69, 73, 82, 84, 115, 118, 151, 160, 209, 227, 292, 295, 315, 315]}, "dispersion_cm-1": {"(ζ, 0, 0)": {"ζ = 0": [0, 0, 0, 29, 43, 56, 62, 69, 76, 109, 124, 139, 161, 217, 254, 279, 308, 315], "ζ = 1/8*": [-9, 13, 26, 36, 57, 62, 69, 74, 79, 110, 122, 137, 162, 217, 259, 282, 303, 320], "ζ = 1/4*": [9, 20, 38, 43, 61, 68, 77, 88, 106, 113, 119, 137, 167, 216, 271, 291, 298, 324], "ζ = 3/8*": [18, 26, 43, 47, 67, 69, 78, 90, 111, 115, 120, 150, 175, 215, 284, 295, 303, 324], "ζ = 1/2": [23, 28, 44, 48, 69, 73, 80, 85, 110, 115, 120, 160, 178, 214, 290, 293, 314, 318]}, "(0, ζ, 0)": {"ζ = 0": [0, 0, 0, 29, 43, 56, 62, 69, 76, 109, 124, 139, 161, 217, 254, 279, 308, 315], "ζ = 1/8*": [-2, 8, 24, 32, 43, 56, 63, 70, 77, 109, 124, 141, 169, 220, 254, 279, 308, 315], "ζ = 1/4*": [8, 14, 35, 38, 46, 57, 66, 73, 81, 109, 125, 144, 189, 226, 256, 279, 309, 315], "ζ = 3/8*": [12, 19, 35, 39, 51, 59, 70, 79, 84, 109, 126, 145, 207, 232, 259, 280, 309, 316], "ζ = 1/2": [14, 21, 35, 39, 52, 60, 72, 82, 85, 109, 126, 146, 214, 234, 260, 280, 310, 316]}, "(0, 0, ζ)": {"ζ = 0": [0, 0, 0, 29, 43, 56, 62, 69, 76, 109, 124, 139, 161, 217, 254, 279, 308, 315], "ζ = 1/8*": [5, 9, 15, 34, 44, 56, 63, 70, 76, 109, 124, 138, 161, 216, 257, 281, 307, 315], "ζ = 1/4*": [8, 15, 21, 42, 46, 56, 66, 72, 83, 109, 124, 134, 161, 215, 265, 285, 303, 312], "ζ = 3/8*": [8, 18, 24, 46, 47, 55, 67, 72, 97, 108, 124, 128, 162, 214, 275, 291, 298, 308], "ζ = 1/2": [7, 19, 26, 47, 49, 55, 67, 72, 107, 108, 121, 125, 162, 213, 283, 290, 297, 304]}}, "density_of_states": {"bin_width_cm-1": 20, "percent_of_modes": [4, 9, 10, 16, 6, 10, 7, 4, 3, 2, 4, 4, 0, 3, 10, 8, 2]}, "mean_frequency_cm-1": 140, "mean_frequency_by_element_cm-1": {"Bi": 71, "Cu": 113, "S": 238}, "debye_temperature_of_the_mean_frequency_K": 269, "widest_gap_cm-1": 19, "branch_groups": [{"branches": 14, "range_cm-1": [0, 235], "kinetic_energy_percent": {"Bi": 43, "Cu": 39, "S": 19}}, {"branches": 4, "range_cm-1": [254, 325], "kinetic_energy_percent": {"S": 85, "Cu": 15}}], "zero_point_energy_meV_per_atom": 26.1, "vibrational_free_energy_meV_per_atom": {"50 K": 24, "100 K": 16, "200 K": -12, "298 K": -51, "600 K": -214, "1000 K": -490}, "vibrational_entropy_J_per_K_mol_atoms": {"50 K": 9.6, "100 K": 19.6, "200 K": 33.6, "298 K": 42.8, "600 K": 59.7, "1000 K": 72.4}, "isochoric_heat_capacity_J_per_K_mol_atoms": {"50 K": 11.5, "100 K": 17.6, "200 K": 22.3, "298 K": 23.6, "600 K": 24.6, "1000 K": 24.8}, "isochoric_specific_heat_at_298_K_J_per_g_K": 0.233, "mean_on_site_force_constant_N_per_m": {"Bi": 86, "Cu": 67, "S": 120}, "rms_displacement_along_one_axis_at_298_K_Å": null, "rms_displacement_along_one_axis_at_0_K_Å": null, "rms_displacement_by_axis_at_298_K_Å": null}, "structure": {"cell": {"a": 4.073, "b": 5.818, "c": 6.306, "alpha": 82.97, "beta": 90.94, "gamma": 75.44}, "sites": [["Bi", "1a", 0, 0, 0], ["Bi", "1a", 0.4643, 0.0739, 0.6378], ["Cu", "1a", 0.3415, 0.5034, 0.2399], ["Cu", "1a", 0.8415, 0.5571, 0.7439], ["S", "1a", 0.3313, 0.5657, 0.5884], ["S", "1a", 0.86, 0.4411, 0.1035]], "relaxed_in": "r²SCAN", "starting_structure": "a calculated one from the Alexandria database"}, "ground_state": {"method": "r²SCAN", "program": "dft", "energy_above_hull_meV_per_atom": 75, "magnetic_order": "none"}, "notes_on_the_results": {"notes": ["No mode is imaginary at the wavevectors that were calculated. Between them the interpolation dips to 11i cm⁻¹ in a few modes, which is probably its own error. Calculated directly at q = (1/6, 0, −1/6), where it gave 10i, the lowest mode is 12 cm⁻¹.", "The zone's boundary is listed only where a wave doubles the cell. The softest mode there has 77% of its kinetic energy on Bi and 14% on Cu.", "The displacements are unsettled and may be far off, and the sums at 50 to 200 K are less sure than the rest, since they rest on the longest waves, which the interpolation makes too soft.", "A mode at Γ or on the zone's boundary is too soft, beside the calculation's noise, to be sure of its frequency or that it's real.", "It's calculated as a metal, without LO–TO splitting, so if the real crystal has a gap, the top of each band of modes may be too low.", "The dispersion's lines are in the reciprocal axes of the conventional cell, and run from Γ up to the wave that doubles the primitive cell. A point with * is interpolated, which is least sure for the lowest branches, and can make a real mode imaginary. On a superlattice under 10 Å across, a low mode with * can be off by half or more, as one was in our test of HfVGe. Here the interpolation may well make the lowest modes too soft.", "The remaining notes are on the crystal's structure and ground state.", "Spin–orbit coupling takes the ground state's density of states at the Fermi level from 0.09 to 0.19 per eV per atom."]}, "run_times": {"this_property": ["r²SCAN single point, 237 runs: from 12 s (6 atoms, 720 k-points) to 4.4 min (36 atoms, 120 k-points) on 16 vCPUs (AMD EPYC), summing to 3.4 h.", "phonopy, phonon spectrum and thermal properties from given force constants (6 atoms): 1 s on 4 vCPUs (AMD EPYC).", "phonopy, phonon density of states from given force constants (6 atoms): 2 s on 4 vCPUs (AMD EPYC).", "phonopy, phonon dispersion from given force constants (6 atoms): 2 s on 4 vCPUs (AMD EPYC).", "Together these used 55 vCPU-hours."]}}